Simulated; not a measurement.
{"formula": "Ba2TiSnO6", "space_group": "Fm-3m", "property": "relaxed structure and formation energy", "method": {"name": "r²SCAN", "program": "dft", "known_error": "On oxides and halides in our tests, it missed measured formation enthalpies by 0.07 eV per atom and volumes by 1% on average. Its competing phases and elements may have used any of our builds. Put on one zero, their energies agreed within 0.13 meV per atom in nine of ten, but about one magnetic run in fifty ended in another state."}, "notes": ["A learned potential took the relaxation's first steps, and DFT finished it. No distortion of lower symmetry was looked for, except any that an order of spins or orbitals brings, so the crystal may be unstable against one.", "The values with spin–orbit coupling rest on a further run, with no atom moved. All the others leave it out.", "The hull is built from a list of measured and predicted phases of these elements, in the same method. Most of those were relaxed by a learned potential and then loosely by DFT, which in a few left the potential's cell as it was.", "In our tests the cohesive energies of 22 transition metals missed by 0.4 eV per atom on average, and a compound carries its elements' errors in proportion.", "Our list of phases has no other structure of this formula, so none was compared.", "In a wide-gap oxide of Ti, V, Nb, Ta, Mo or W, the gap in r²SCAN is typically 0 to 15% below the measured edge of absorption, by our tests."], "values": {"formation_energy_eV_per_atom": -2.938, "energy_above_hull_meV_per_atom": 0, "cohesive_energy_eV_per_atom": 5.84, "band_gap_eV": 3.41, "gap_is_direct": false, "least_direct_gap_eV": 3.46, "density_g_per_cm3": 6.66, "volume_Å3_per_atom": 13.4, "magnetic_order": "none", "formation_energy_with_spin_orbit_eV_per_atom": -2.936, "band_gap_with_spin_orbit_eV": 3.41, "least_direct_gap_with_spin_orbit_eV": 3.46, "dimensions_of_bonding": 3, "is_polar": false, "nearest_neighbours_Å": {"Ti–O": 1.98, "Sn–O": 2.08, "Ba–O": 2.87}, "neighbours": {"Ba": "12 O at 2.87 Å [BaO₁₂ cuboctahedron]", "Ti": "6 O at 1.98 Å [TiO₆ octahedron]", "Sn": "6 O at 2.08 Å [SnO₆ octahedron]", "O": "1 Ti at 1.98 Å, 1 Sn at 2.08 Å (Ti–O–Sn 180°) and 4 Ba at 2.87 Å"}, "shortest_distances_of_other_pairs_Å": {"Ba–Ti": 3.52, "Ba–Sn": 3.52}, "lowest_mixture_of_other_formulas": [{"formula": "Ba3TiSn2O9", "space_group": "P-3m1", "share_of_atoms": 0.75, "formation_energy_eV_per_atom": -2.779, "structure_is_from": "Alexandria"}, {"formula": "BaTiO3", "space_group": "R3m", "share_of_atoms": 0.25, "formation_energy_eV_per_atom": -3.408, "structure_is_from": "the Materials Project"}], "energy_above_that_mixture_meV_per_atom": -2}, "structure": {"cell": {"a": 8.124}, "sites": [["Ba", "8c", 0.25, 0.25, 0.25], ["Ti", "4a", 0, 0, 0], ["Sn", "4b", 0.5, 0.5, 0.5], ["O", "24e", 0.2441, 0, 0]], "relaxed_in": "r²SCAN", "before_relaxation": {"source": "a calculated one from the Alexandria database", "space_group": "Fm-3m", "cell": {"a": 8.22}, "sites": [["Ba", "8c", 0.25, 0.25, 0.25], ["Ti", "4a", 0, 0, 0], ["Sn", "4b", 0.5, 0.5, 0.5], ["O", "24e", 0.2436, 0, 0]]}}, "notes_on_the_results": {"notes": ["Through its 12 O, Ba shares faces with 6 Ba, 4 Ti and 4 Sn, and corners with 12 Ba. Through its 6 O, Ti shares faces with 8 Ba, and corners with 6 Sn. Through its 6 O, Sn shares faces with 8 Ba, and corners with 6 Ti.", "The formation energy is relative to bcc Ba, ω-Ti (lower in r²SCAN than its usual form), grey Sn and O₂ molecules.", "The relaxed crystal is itself among the listed phases, one from Alexandria.", "No moments survive from a start with parallel spins.", "The band gap is indirect, from Γ to X. The least direct gap lies at X."]}, "run_times": {"relaxation_and_ground_state": ["The learned potential PET-MAD, first guess at the structure, which DFT may not use (10 atoms): 13 s on 4 vCPUs (Intel Xeon).", "r²SCAN single point, 3 runs (10 atoms): from 6 s (4×4×4 k-mesh, spin-polarised) to 7 s (7×7×7 k-mesh) on 4 vCPUs (AMD EPYC), summing to 19 s.", "r²SCAN relaxation (10 atoms, 4×4×4 k-mesh, 4 steps): 7 s on 4 vCPUs (AMD EPYC).", "r²SCAN single point with band energies, 2 runs (10 atoms, 4×4×4 k-mesh): 7 s (bands at 12 k-points) and 9 s (bands at 33 k-points) on 4 vCPUs (AMD EPYC).", "r²SCAN+SOC single point with band energies (10 atoms, 4×4×4 k-mesh, bands at 7 k-points): 7 s on 4 vCPUs (AMD EPYC).", "Together these used 4.1 vCPU-minutes."]}}